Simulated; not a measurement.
{"formula": "Ca2Ge", "space_group": "Pnma", "property": "surface energy and band edges", "of": {"face": "(1 0 0)", "termination": "Ca, with Ca at 1.03 Å and 2 Ge at 1.77 Å beneath it as cut"}, "method": {"name": "r²SCAN on a slab, with HSE06 for the band edges that are marked so", "program": "dft", "known_error": "In our tests on ten faces, ionisation energies were on average 0.4 eV off in HSE06 and 0.8 in r²SCAN, and up to 1.1 and 1.7 too low (MgO), and seven faces' affinities 0.3 and 0.4 eV off on average, and up to 0.9 and 1.2; the surface energy is untested."}, "notes": ["The cut breaks 13.8 Ca–Ge (3.07 to 3.26 Å) bonds per nm², besides 18.4 Ca–Ca (3.54 to 3.63 Å) contacts, for the two new faces together.", "The slab is bare and stoichiometric. A learned potential (PET-OMat) chose its cut and starting positions, from which r²SCAN relaxed it, with its middle held. A reconstruction may have been missed."], "values": {"surface_energy_J_per_m2": 0.74, "ionisation_energy_eV": 2.38, "electron_affinity_eV": 1.78, "ionisation_energy_hse06_eV": 2.44, "electron_affinity_hse06_eV": 1.7, "gap_at_face_eV": 0.6, "tensile_surface_stress_averaged_over_directions_N_per_m": 1.1, "outer_atoms_move_out_from_slab_middle_A": {"Ca": -0.36}}, "structure": {"cell": {"a": 7.654, "b": 4.832, "c": 9.015}, "sites": [["Ca", "4c", 0.0188, 0.25, 0.1768], ["Ca", "4c", 0.1531, 0.25, 0.5757], ["Ge", "4c", 0.2536, 0.25, 0.8966]], "relaxed_in": "r²SCAN", "starting_structure": "a calculated one from the Materials Project", "slab": {"atoms": 36, "thickness_A": 23.0, "surface_cell": {"a": 4.83, "b": 9.01, "gamma": 90.0}}}, "ground_state": {"method": "r²SCAN", "program": "dft", "energy_above_hull_meV_per_atom": 0, "magnetic_order": "none"}, "notes_on_the_results": {"notes": ["Another cut of this face gives 0.86 J/m².", "The remaining notes are on the crystal's structure and ground state.", "At its size, the gap in r²SCAN is typically 20 to 40% too narrow, by our tests, and can be under half the real one."]}, "run_times": {"this_property": ["The learned potential PET-OMat, first guess at the structure, which DFT may not use (12 atoms): 11 s on 4 vCPUs (Intel Xeon).", "The learned potential PET-OMat, screening and relaxations of candidate slabs, 3 runs (at most 128 atoms): from 44 s (1 face) to 4.7 min (13 faces) on 16 vCPUs, summing to 6.6 min.", "r²SCAN relaxation in a fixed cell, 8 runs (cell with vacuum): from 19 s (24 atoms, 15 k-points, 4 steps) to 37 s (36 atoms, 15 k-points, 5 steps) on 16 vCPUs (AMD EPYC), summing to 3.5 min.", "r²SCAN single point, 8 runs: from 18 s (12 atoms, 108 k-points) to 57 s (24 atoms, 24 k-points, cell with vacuum) on 4 vCPUs (AMD EPYC), summing to 3.8 min.", "r²SCAN single point, 7 runs (cell with vacuum): from 13 s (24 atoms, 18 k-points) to 30 s (36 atoms, 24 k-points) on 16 vCPUs (AMD EPYC), summing to 2.4 min.", "r²SCAN single point with band energies, 4 runs (36 atoms, cell with vacuum): from 42 s (24 k-points, bands at 18 k-points) to 57 s (24 k-points, bands at 22 k-points) on 16 vCPUs (AMD EPYC), summing to 3.3 min.", "r²SCAN single point with band energies, 2 runs (12 atoms, bands at 1 k-point): 10 s (54 k-points) and 14 s (72 k-points) on 4 vCPUs (AMD EPYC).", "HSE06 single point with band energies (12 atoms, 54 k-points, bands at 3 k-points): 25 s on 16 vCPUs (AMD EPYC).", "HSE06 single point, 4 runs (24 atoms, cell with vacuum): from 40 s to 73 s (both of those: 8 k-points) on 16 vCPUs (AMD EPYC), summing to 4.0 min.", "Together these used 5.7 vCPU-hours.", "These runs were for 4 cuts of its faces together."]}}